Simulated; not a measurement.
{"formula": "La3CoAl", "space_group": "C2/m", "property": "optical response and colour of a metal", "method": {"name": "r²SCAN", "program": "dft", "known_error": "In our tests on 21 metals, its reflectance near 633 nm missed the measured one by 4 percentage points in the median, but by 19 to 28 in copper, TiN and AuAl₂, and in an earlier test by 38 in VN."}, "notes": ["The spectrum is that of independent particles, without local fields or spin–orbit coupling. The free electrons' damping isn't calculated, but taken as 0.1 eV. The transitions between bands are smeared by 0.1 eV, and their lifetimes, which would smooth peaks and dips, are left out.", "A reflectance is a flat surface's at normal incidence, and the colour is that of its mirror reflection in daylight. They and ε are means over polarisations. The film is free-standing and has that mean ε, and the sunlight is AM1.5G. The sphere is far smaller than the wavelength, and a value for a range is a mean over photon energy.", "r²SCAN misplaces the f levels of La, so the transitions from or to them are unreliable.", "The lowest plasmon is taken as the first energy at which ε₁ rises through zero with an ε₂ under 2, or under 5 if that zero is sharp. The strongest peak of energy loss can lie far higher. Over 8 eV ε₁ often grazes zero, so the plasmon can be many eV wide, and another zero could have counted. Its energy hasn't been tested against measurement.", "The remaining notes are on the crystal's structure and ground state.", "r²SCAN puts the magnetic metals Cr, Fe and Co too low in energy beside many of their compounds, so one that has been made can seem unstable, most of all where that element is among its competing phases."], "structure": {"cell": {"a": 11.365, "b": 5.302, "c": 9.942, "beta": 112.94}, "sites": [["La", "4i", 0.1196, 0, 0.2559], ["La", "4i", 0.1492, 0, 0.6369], ["La", "4i", 0.3723, 0, 0.0683], ["Co", "4i", 0.0837, 0, 0.937], ["Al", "4i", 0.4234, 0, 0.5709]], "relaxed_in": "r²SCAN", "starting_structure": "a calculated one from the Alexandria database"}, "values": {"unscreened_plasma_energy_of_free_electrons_eV": 2.23, "least_unscreened_plasma_energy_over_polarisations_eV": 1.89, "polarisation_of_plasmon_and_onset": "in the direction in which the crystal conducts best", "lowest_plasmon_eV": 11.8, "interband_onset_eV": null, "reflectance_percent": {"450 nm": 58, "550 nm": 58, "633 nm": 57, "650 nm": 57}, "permittivity_at_633_nm": {"ε1": -1.5, "ε2": 23}, "interband_ε2": {"0.5 eV": 77, "0.75 eV": 52, "1 eV": 36, "1.25 eV": 33, "1.5 eV": 29, "2 eV": 23, "3 eV": 14, "5 eV": 5.7}, "plasmonic_quality_−ε1/ε2_at_633_nm": 0.07, "colour_CIELAB": {"L*": 80, "a*": 0, "b*": 0, "C*": 1}, "sunlight_absorbed_by_an_opaque_piece_percent": 40, "daylight_through_a_10_nm_film_percent": 20, "width_of_hyperbolic_range_eV": 0.0, "absorption_of_a_small_sphere_in_water_um2_per_um3": {"400 to 700 nm": 15, "700 to 1350 nm": 4.7}, "mean_interband_ε2_from_800_to_2500_nm": 42}, "ground_state": {"method": "r²SCAN", "program": "dft", "energy_above_hull_meV_per_atom": 83, "magnetic_order": "none"}, "notes_on_the_results": {"notes": ["The free electrons' plasma energy is 2.23 eV (2.7 nearly perpendicular to the ab plane, 2.1 along b and 1.9 at 5° from a). The plasmon is given for light polarised in the direction in which the crystal conducts best. With the transitions between bands, the lowest plasmon lies at 11.80 eV, where that polarisation's ε₁ rises through zero and ε₂, with the free electrons' part, is 0.52.", "For light polarised in the direction in which the crystal conducts best, the ε₂ of the transitions between bands is already over 1 at 0.3 eV, the lowest energy that is looked at, so no onset is given. A clear window, in which it stays under 1 just above the plasmon, is looked for only where the plasmon lies under 5 eV.", "At 633 nm, depending on the polarisation, the reflectance runs from 54 to 59%, a contrast of 5 points.", "The absorption of a small sphere of it in water has no strong, clear peak between 0.5 and 5 eV, but rises to 94 μm² per μm³ by 5 eV. The sphere's plasmon needs ε₁ near −3.5 and a small ε₂.", "From 0.3 eV, the lowest energy that is looked at, to 1.96 eV, ε₁ is negative for one polarisation and positive for another. But to count as hyperbolic it has to be larger in size than ε₂ in both, and no such range is 0.05 eV wide. Within that stretch it comes nearest at 0.33 eV, where ε is −41 + 155i perpendicular to the ab plane and 24 + 105i along a."]}, "run_times": {"this_property": ["r²SCAN single point with independent-particle optics (10 atoms, 240 k-points, 212 bands, k·p interpolation between the k-points): 70 s on 16 vCPUs (AMD EPYC)."]}}